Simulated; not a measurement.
{"film": "amorphous InGaZnO₄ of low density (4.75 g/cm³)", "defect": "one F in place of an O", "series": "F atoms in place of O in amorphous InGaZnO₄ of low density (4.75 g/cm³), from site to site", "method": "Plane-wave PAW DFT in our DFT code, at the one k-point (¼, ¼, ¼) and at the film's own fixed lattice. r²SCAN found the structures, with the middle of a smooth cutoff at 330 eV in the searches and then at 540 eV. HSE06, DD-PBE0 and HISS are single points at those structures, at 510 eV. DD-PBE0 has 1/ε∞ = 0.337 of exact exchange, by the film's calculated ε∞, and HISS is a double range-separated hybrid. An even number of electrons was relaxed without spin, and then tested for a lower magnetic state in r²SCAN, but not in the hybrids. \"HSE06, relaxed\" is no single point, but has each structure converged again in HSE06. At each charge DFT relaxed starting structures about the site. Where a first round of those gave a form of the wanted sort, with an even number of electrons, a learned potential proposed more. The lowest form of that sort was taken, which needn't be the lowest in the cell. Where hops were searched, it then settled, step by step, into any lower minimum that it reaches with its charge kept, either over less than 0.2 eV or, if that minimum is no hop away, by a way no higher than its lowest hop. The film wasn't annealed about it. At +1 it's the ion F⁻ at the chosen O's site, or within 2.5 Å of it. At −1, r²SCAN searched for a form that traps two further electrons on metals, of which one lies within 4.2 Å of that site or of the ion. Where there is none, or the level (+1/−1) lies over the conduction edge, it's a shallow donor as far as this search shows, and any such trap is at most metastable. Its starts had the ion at or beside its site, so that form and level are for an ion that has had no time to diffuse away. Parting into a neutral vacancy and a distant ion is often lower, and is estimated apart, where both were calculated. That adds the vacancy's formation energy to that of the added ion that is its cell's lowest in r²SCAN, with no interaction or barrier. Charge 0 wasn't searched, since all three traps of one electron that we tested gave it to the band in a larger cell. A formation energy has the Fermi level at the same method's conduction edge, counts F from ½F₂ and O from ½O₂ at rest, and has Kumagai and Oba's correction for a charge's images. A level (q/q′) is the Fermi level at which those charges' lowest forms tie. Unless they say otherwise, levels are counted from the same method's conduction edge in the perfect cell, with its atoms at rest, so a positive one is in the band. The valence edge is that cell's highest filled level, and a level under it means that the holes would rather be in the band. Two charges' forms may lie at different places, and what is calculated from both then includes the energy of that move. The edges are from a 2×2×2 mesh through Γ. Electrons that spread over more than a quarter of the atoms are the band's, and give no value. Atoms' charges and spins, lengths and harmonic wavenumbers are r²SCAN's, the last with all but the defect's own atoms held. A free energy adds the ideal gases, those atoms' modes and an O₂'s spin states, less the chosen O's three modes for each O of the film that those atoms include or replace, and no other change in the film's vibrations or edges. To see whether the glass itself had relaxed, each of r²SCAN's forms was undone and relaxed, which can miss a gain. A form one hop away wasn't, and may include one. It's the end of a hop that was recorded, and others may end lower. In, Ga and Zn count as bonded to O, F or N within 2.65, 2.35 and 2.5 Å, and to Cl within 0.35 more. Two anions are bonded within 2.1 Å, or 2.3 with Cl. A metal's count of O leaves out an added O₂. Its bond to O is broken or made if it passes that length by 0.15 Å on both sides. Coordinates are in Å from the middle of the defect's anions, or from the O that has most of a lone hole, as are a form's distances to the chosen site and to other forms. The film's change leaves out any atom that is added or taken out, with its bonds.", "film's_making": "The film is modelled by 8 cubic, periodic and stoichiometric cells of 168 atoms, with no surface and no hydrogen of their own. A learned potential cooled each from a melt, at 10 K/ps from 1,900 to 700 K, in a swollen box that it then released, which left it less dense, with wider voids. r²SCAN relaxed the cells to zero pressure, though a cube keeps a shear stress of about 1 GPa, and aged them: it put a vacancy (neutral, and +2) or a proton at each O, or a hydride beside each metal atom, relaxed, undid that and relaxed again, and kept any form that was over 0.04 eV lower with no O–O or metal–metal bond. A wider search can still find lower ones. A sputtered or ALD film isn't made so, and its structure may differ.", "known_errors": "At 30 sites of ten such defects in three compositions, r²SCAN's search was repeated with up to twice the starts and other random shakes. Of their 55 forms, 51 kept their energy within 0.05 eV. The other four differed by 0.3 to 0.5 eV (20 to 35% of r²SCAN's mean gap), two each way, so a search can miss a lower form. The two that fell were among the five traps beside F or Cl, so the level (+1/−1) may well be too high, there by 0.15 eV. In cells four times as large, relaxed again in r²SCAN at the lower cutoff and with no new search, 55 formation energies moved by 0.13 eV, and 39 levels by 0.12 (root mean squares; both about 9% of that gap). Those of charged added O, of two holes and of two trapped electrons moved by up to 0.5. At the same structures, 16 r²SCAN levels differed in VASP by 0.04 eV, and 47 formation energies by 0.08 (root mean squares; 3 and 6% of that gap). From each method's conduction edge, 27 two-electron levels of added O, and of N, F or Cl in an O's place, lay on average 0.60 eV higher in r²SCAN than in the RPA with G₀W₀'s edge, and 0.42 higher in HSE06 (20 and 14% of G₀W₀'s gap). DD-PBE0's and HISS's differed from the RPA's by 2 and 4% of it (root mean squares).", "lab_check": "No energy or level of this defect in an amorphous film was compared with a measurement, so those and their trends with composition are unchecked. In crystals, the enthalpies of making ZnF₂ and GaF₃ from their metals' oxides and F₂, with O₂ given off, were compared with measured ones, at 298 K and with r²SCAN's harmonic modes. HSE06's were 2.5% off (0.05 eV for each F; a root mean square), within our bar of 0.2 eV, r²SCAN's and DD-PBE0's 3%, and HISS's 6%. In crystalline In₂O₃ and ZnO, r²SCAN's search found no form that traps further electrons. That agrees with measured films of In₂O₃ and (Mg,Zn)O, in which F is a shallow donor, though most of their F gives no carrier. HSE06's gap of amorphous InGaZnO₄ is 21% under measured ones, and DD-PBE0's and HISS's are 8 to 9% over.", "cell": {"atoms": "In24 Ga24 Zn24 O96", "side_Å": 13.98, "film's_density_g/cm³": 4.75}, "site": "cell 8, site 99 (In2GaZn), an O that was chosen at random, apart from its cell's others, though its defect then led to a lower form of the cell", "that_O_in_the_perfect_film": {"its_metals_(and_how_many_O_each_has)": "Ga at 1.88 Å (4 O), In at 2.10 Å (5 O), In at 2.22 Å (6 O), Zn at 2.47 Å (5 O)", "Bader_charge_e": -1.31, "electron's_potential_energy_over_the_mean_at_O_eV": -0.02, "atoms_within_3.5_Å_of_it_xyz": "O 0.00 0.00 0.00; Ga -1.70 0.43 0.69; In 0.91 1.73 0.77; In 1.45 -1.29 -1.09; Zn -1.04 -0.33 -2.22; O -1.32 2.24 0.97; O -0.55 -2.15 -1.76; O -2.76 -0.05 -0.77; O 0.98 0.02 -2.79; O 2.97 0.00 -0.25; O 0.43 2.91 -1.03; O 0.64 1.34 2.82; O -2.28 -0.41 2.22; Zn 1.16 1.96 -2.54; O 2.16 -2.64 0.35"}, "cell's_gap_eV": {"r²SCAN": 1.49, "HSE06": 2.6, "DD-PBE0": 4.15, "HISS": 3.47, "HSE06, relaxed": 2.67}, "calculated_static_permittivity_in_the_correction": 8.0, "charges": [{"charge": "+1", "starting_structures": "27, of which 1 went to another place or bonding", "it_is": "a fluoride ion", "its_anions": [{"atom": "F", "its_metals_(and_how_many_O_each_has)": "Ga at 1.96 Å (3 O), In at 2.20 Å (5 O), In at 2.56 Å (5 O)", "Bader_charge_e": -0.8}], "from_the_chosen_site_Å": 0.33, "film's_change": {"furthest_move": "Zn by 0.42 Å", "bonds_made": "1 In–O and 1 Zn–O"}, "atoms_within_3.5_Å_xyz": "F 0.00 0.00 0.00; Ga -1.79 0.64 0.48; In 1.09 1.83 0.54; In 1.67 -1.17 -1.54; O -1.19 2.35 0.72; O -0.38 -1.94 -2.01; O -2.66 0.10 -1.03; O 2.83 0.31 -0.43; Zn -0.93 -0.31 -2.80; O -2.26 -0.28 1.97; O 0.75 1.45 2.54; O 0.51 2.80 -1.26; O 1.08 0.17 -3.09; O 2.23 -2.40 0.03; O -0.63 -3.25 0.80; O 0.23 -1.74 2.95; Zn -1.53 -2.24 2.15", "its_own_atoms'_wavenumbers_cm⁻¹": [361, 328, 169], "formation_energy_eV": {"r²SCAN": -0.77, "HSE06": -0.53, "DD-PBE0": 0.06, "HISS": -0.23, "HSE06, relaxed": -0.5}, "of_which_the_images'_correction_in_r²SCAN_eV": 0.15, "to_add_for_a_free_energy_eV": {"against": "1 bar of F₂ and 0.2 bar of O₂", "100 °C": -0.06, "250 °C": -0.08, "400 °C": -0.11}}, {"charge": "−1", "starting_structures": "43, of which 25 shared their charge with a band, or had no bond to hold it", "it_is": "a fluoride ion, with two electrons trapped near it", "its_anions": [{"atom": "F", "its_metals_(and_how_many_O_each_has)": "Ga at 1.95 Å (3 O), In at 2.22 Å (4 O)", "Bader_charge_e": -0.8}], "trapped_electrons": {"of_the_highest_filled_level": "Ga with 3 O has 20% (and gains 0.62 e), Ga with 3 O has 17% (and gains 0.54 e)", "closest_of_those_metals": "Ga–Ga at 2.47 Å, against 3.41 in the perfect film"}, "from_the_chosen_site_Å": 1.16, "film's_change": {"furthest_move": "Zn by 2.01 Å", "move_over_0.5_Å": "4 Zn, 8 O, 3 Ga and 1 In", "bonds_broken": "4 In–O, 1 Ga–O and 2 Zn–O", "bonds_made": "5 In–O and 4 Zn–O"}, "atoms_within_3.5_Å_xyz": "F 0.00 0.00 0.00; Ga -1.75 0.82 0.28; In 1.26 1.82 -0.20; O 1.09 1.01 -2.21; O 1.14 1.64 1.86; O -2.50 -1.04 0.50; O -0.58 2.72 -0.25; Zn -0.67 0.20 -2.70; O 0.47 -1.58 2.27; O -2.28 0.54 -1.55; Zn -1.19 -2.26 1.34; Ga 0.74 0.14 2.81; O -0.02 -1.70 -2.69; O -0.06 -3.19 0.08; In 2.05 -0.90 -2.28", "its_own_atoms'_wavenumbers_cm⁻¹": [338, 331, 224], "trapped_electrons'_Kohn–Sham_level_from_the_conduction_edge_eV": {"r²SCAN": -0.94, "HSE06": -1.64, "DD-PBE0": -2.99, "HISS": -2.23, "HSE06, relaxed": -1.9}, "formation_energy_eV": {"r²SCAN": -0.19, "HSE06": -0.36, "DD-PBE0": -1.09, "HISS": -0.81, "HSE06, relaxed": -0.39}, "of_which_the_images'_correction_in_r²SCAN_eV": 0.11, "to_add_for_a_free_energy_eV": {"against": "1 bar of F₂ and 0.2 bar of O₂"}}], "between_the_charges'_forms_in_r²SCAN_Å": {"+1 and −1": 0.8}, "levels_from_the_conduction_edge_eV": {"(+1/−1)": {"r²SCAN": 0.29, "HSE06": 0.09, "DD-PBE0": -0.57, "HISS": -0.29, "HSE06, relaxed": 0.06}}, "stablest_of_these_charges_at_the_conduction_edge,_before_any_hop": {"r²SCAN": "+1", "HSE06": "+1", "DD-PBE0": "−1", "HISS": "−1", "HSE06, relaxed": "+1"}, "those_methods_agree_on_it": false, "notes": ["Adding this defect and undoing it lowered the cell by 0.18 eV in r²SCAN, so the search began again from the lower cell, in which the chosen O may have moved, and all values are counted from that.", "At charge −1, a lower form was kept from the search before that. Its film's change may include the difference between the two cells.", "At charge −1, the film doesn't go back once the defect is undone, but in r²SCAN stays 0.10 eV over where it began.", "At charge +1, r²SCAN's search also reached a form that is 0.43 eV lower, but isn't counted, as it has another place or bonding.", "In r²SCAN, HSE06 and relaxed HSE06 it's a shallow donor here, unless the ion can leave its site behind, and this form at −1 is at most metastable."], "note_on_the_runs": "A run of rough relaxations has up to four, with the time of all and the steps of the longest.", "run_times": ["rough r²SCAN relaxations of a search, in our DFT code, 70 runs (168 atoms): 129 to 5,871 s each on 4 vCPUs (AMD EPYC, AMD EPYC 9755, Intel Xeon).", "relaxations with a learned potential, and not DFT, 2 runs (168 atoms): 7 to 8 s each on one shared H100.", "r²SCAN relaxation and single point, in our DFT code, 5 runs (168 atoms): 263 to 330 s each on 8 vCPUs (AMD EPYC, AMD EPYC 9755, Intel Xeon).", "single points in HSE06, DD-PBE0, HISS, with the search for lower states, in our DFT code, 3 runs (168 atoms): 42 to 54 s each on one H100.", "HSE06 relaxation and single point, in our DFT code, 3 runs (168 atoms): 24 to 36 s each on one H100.", "r²SCAN force constants by finite differences, in our DFT code, 3 runs (168 atoms): 208 to 364 s each on 8 vCPUs (AMD EPYC, AMD EPYC 9755).", "the molecule F₂ in each method, with its modes, in our DFT code (2 atoms): 210 s on 8 vCPUs (Intel Xeon).", "the molecule O₂ in each method, in our DFT code (2 atoms): 75 s on one H200.", "rough r²SCAN relaxations of a search, in our DFT code (168 atoms): 61 s on 8 vCPUs (AMD EPYC).", "single points in r²SCAN, HSE06, DD-PBE0, HISS, with the search for lower states, in our DFT code (168 atoms): 191 s on one H100.", "single points in HSE06, with the search for lower states, in our DFT code (168 atoms): 45 s on one H100."]}